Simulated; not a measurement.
{"formula": "C10H6CuN4NiS4", "space_group": "P4_2/mmc", "property": "band gap and magnetic moments under pressure", "method": {"name": "r²SCAN+rVV10, from cells of slightly less and more volume with the shape and atoms relaxed, at 0 K", "program": "dft", "known_error": "In our tests of r²SCAN on nine mostly stiff crystals without moments, the gap's dE/d ln V was on average 1.0 eV from the measured one and its dE/dP 7 meV per GPa, though a soft crystal's error per GPa can be many times that, and those tests say nothing of a magnet's slopes."}, "notes": ["The remaining notes are on the crystal's structure and ground state.", "r²SCAN+rVV10 can choose the wrong magnetic order, or give one to a crystal that really has none."], "caution": "Some of these results are doubtful; see the notes after them.", "structure": {"cell": {"a": 6.777, "c": 16.115}, "sites": [["Cu", "2e", 0, 0, 0.25], ["Ni", "2c", 0, 0.5, 0], ["C", "4h", 0.5, 0.5, 0.2127], ["C", "8o", 0, 0.3948, 0.1859], ["C", "8o", 0, 0.3986, 0.3291], ["N", "8o", 0, 0.2957, 0.2575], ["H", "4h", 0.5, 0.5, 0.1465], ["H", "8o", 0, 0.3148, 0.3861], ["S", "8o", 0, 0.2725, 0.093]], "relaxed_in": "r²SCAN+rVV10", "starting_structure": "a measured one from the Crystallography Open Database"}, "values": {"gap_slope_with_pressure_meV_per_GPa": null, "gap_slope_with_log_volume_eV": null, "least_direct_gap_slope_with_log_volume_eV": null, "log_moment_slope_with_log_volume": null, "hydrostatic_bulk_modulus_GPa": 23.7}, "ground_state": {"method": "r²SCAN+rVV10", "program": "dft", "energy_above_hull_meV_per_atom": 326, "band_gap_eV": 0.11, "magnetic_order": "antiferromagnetic"}, "notes_on_the_results": {"notes": ["With 1% less and more volume (steps of 0.01 in ln V), and the shape and atoms relaxed, in the same magnetic order, the pressure changes by +0.25 and −0.23 GPa, which is a bulk modulus of 23.7 GPa. Each 1% of volume changes a by 0.18% and c by 0.64%.", "The r²SCAN+rVV10 gap changes by −4 meV when squeezed and by −1 meV when stretched. Those make no single slope. The squeezed side alone gives a dE/d ln V of 0.39 eV and the stretched side −0.06, and neither counts as a result.", "The least direct gap changes by −4 meV when squeezed and by −1 meV when stretched. Those make no single slope. The squeezed side alone gives a dE/d ln V of 0.39 eV and the stretched side −0.06, and neither counts as a result.", "The moments are too weak for a slope, at 0.045 μB per atom. From the squeezed cell to the stretched one, the integral of the spin density's size is 0.045, 0.045 and 0.046 μB per atom.", "The remaining notes are on the crystal's structure and ground state.", "Calculated moments can open a gap as narrow as this crystal's in one that is really a metal, as r²SCAN's do in TaSe₂, though a real gap may also be wider."]}, "run_times": {"this_property": ["r²SCAN+rVV10 relaxation in a fixed cell, 5 runs (104 atoms, 36 k-points, spin-polarised): from 84 s (1 step) to 4.1 min (6 steps) on 16 vCPUs (AMD EPYC), summing to 13 min.", "r²SCAN+rVV10 single point with band energies, 3 runs (104 atoms, 36 k-points, spin-polarised): from 2.1 min (bands at 22 k-points) to 2.2 min (bands at 29 k-points) on 16 vCPUs (AMD EPYC), summing to 6.3 min.", "Together these used 5.1 vCPU-hours."]}}